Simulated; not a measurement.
{"formula": "C2H9N4O5P", "space_group": "P-1", "property": "Bader charges", "method": {"name": "r²SCAN+rVV10, with Bader's analysis of the density", "program": "our DFT code", "known_error": "In our tests on over 100 crystals, our DFT code's and VASP's mean charges of an element differed by 0.01 e in the median, and by about 0.3 e at most, in perchlorates, where our DFT code's match a calculation with all the electrons."}, "notes": ["Sites are numbered by element in the order of the structure's list, and are given only where an element's atoms differ by 0.05 e or more.", "A Bader charge is not an oxidation state: in a salt it's usually smaller, and in an alloy it also counts how the atoms share the space.", "Our own script averages the atoms' charges, and gives any maximum of the density on a bond between two like atoms of a non-metal or metalloid to those atoms.", "The remaining notes are on the crystal's structure and ground state.", "In a crystal of molecules, the gap in r²SCAN+rVV10 was typically 35 to 45% narrower than by G₀W₀ in our tests."], "values": {"mean_charges_e": {"C": 1.93, "H": 0.55, "P": 3.87, "O": -1.47, "N": -1.33}, "charges_of_unlike_sites_e": {"C1": 2.03, "C2": 1.83, "H1": 0.51, "H2": 0.49, "H3": 0.52, "H4": 0.48, "H5": 0.53, "H6": 0.67, "H7": 0.51, "H8": 0.52, "H9": 0.67, "O1": -1.27, "O2": -1.54, "O3": -1.49, "O4": -1.54, "O5": -1.49}, "mean_basin_volumes_Å3": {"C": 4.1, "H": 2.3, "P": 2.9, "O": 17.6, "N": 16.0}}, "structure": {"cell": {"a": 6.591, "b": 8.212, "c": 8.34, "alpha": 61.78, "beta": 75.69, "gamma": 82.38}, "sites": [["C", "2i", 0.0708, 0.0831, 0.2791], ["C", "2i", 0.1643, 0.0807, 0.779], ["H", "2i", 0.0612, 0.6998, 0.6653], ["H", "2i", 0.0726, 0.3258, 0.7746], ["H", "2i", 0.1205, 0.7993, 0.2331], ["H", "2i", 0.2067, 0.2556, 0.3283], ["H", "2i", 0.2384, 0.8443, 0.7561], ["H", "2i", 0.3129, 0.5007, 0.4811], ["H", "2i", 0.3851, 0.1691, 0.8501], ["H", "2i", 0.4761, 1.0052, 0.7733], ["H", "2i", 0.5165, 0.6681, 0.9675], ["P", "2i", 0.4537, 0.5326, 0.744], ["O", "2i", 0.2255, 0.9836, 0.2667], ["O", "2i", 0.2848, 0.5405, 0.6466], ["O", "2i", 0.3213, 0.4663, 0.3775], ["O", "2i", 0.4453, 0.6863, 0.7973], ["O", "2i", 0.4328, 0.3392, 0.9241], ["N", "2i", 0.0211, 0.2067, 0.791], ["N", "2i", 0.0701, 0.2248, 0.3155], ["N", "2i", 0.1217, 0.944, 0.7455], ["N", "2i", 0.3544, 0.0832, 0.8028]], "relaxed_in": "r²SCAN+rVV10", "starting_structure": "a calculated one from the Materials Project"}, "ground_state": {"method": "r²SCAN+rVV10", "program": "our DFT code", "energy_above_hull_meV_per_atom": 25, "magnetic_order": "none"}, "notes_on_the_results": {"notes": ["The basins leave out 4% of the cell, where the density is under 0.001 electrons per bohr³."]}, "run_times": {"this_property": ["Our DFT code, r²SCAN+rVV10 single point with Bader charges (42 atoms, 120 k-points): 26 s on 16 vCPUs (AMD EPYC)."]}}